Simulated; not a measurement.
{"formula": "Ni5SnTe2", "space_group": "I4/mmm", "property": "magnetocrystalline anisotropy and orbital moments", "method": {"name": "r²SCAN with spin–orbit coupling, in the projected form, by second variation, summed by tetrahedra, without the spins' canting", "program": "dft", "known_error": "On 20 ferromagnetic metals in our tests, given their measured structures and orders, it had the measured easy direction for 16 and the anisotropy constant within a factor of two for 10, but another order can reverse its sign. r²SCAN has no unique form for spins that can tilt. On 60 random magnets with small cells, in the DFT code but with smearing, older PAW data and coarser k-meshes, the spin–orbit part in its multicollinear form, which we trust less, differed from the projected form's by a median of 21%, and had the other sign for 6."}, "notes": ["The anisotropy is for 0 K, and includes the dipolar energy. We haven't tested the orbital moments against measurements."], "caution": "The crystal's structure or ground state is in some doubt; see the notes after the results.", "structure": {"cell": {"a": 3.725, "c": 19.387}, "sites": [["Ni", "2a", 0, 0, 0], ["Ni", "8g", 0, 0.5, 0.0928], ["Sn", "2b", 0, 0, 0.5], ["Te", "4e", 0, 0, 0.1773]], "relaxed_in": "r²SCAN+rVV10", "starting_structure": "a calculated one from the Alexandria database"}, "values": {"anisotropy_constant_MJ_per_m3": -0.036, "anisotropy_energy_meV_per_magnetic_atom": -0.0076, "easy_plane_at_right_angles_to": "c", "direction_is_clear_of_the_k_point_error": false, "orbital_moments_μB": {"spins along c": {"Ni2": 0.019, "Te": 0.003}, "spins along a": {"Ni2": 0.014, "Te": 0.001}}}, "ground_state": {"method": "r²SCAN+rVV10", "program": "dft", "energy_above_hull_meV_per_atom": 0, "magnetic_order": "antiferromagnetic", "kind_of_order_is_decided_in_this_method": false}, "notes_on_the_results": {"notes": ["In the calculated order, spins are parallel out to 2.63 Å, and opposed in all of the Ni2–Ni2 pairs at 3.60 Å and in none at 3.72 Å. An element's sites are numbered as they come in the structure. The real crystal's pattern can be another.", "Spin–orbit coupling is added to the collinear state by second variation. In r²SCAN the spin moments within atomic spheres are Ni2 ±0.20 μB.", "The spins come out lying in the plane at right angles to c. Along c they cost 0.0076 meV per magnetic atom more, so K = −0.036 MJ/m³, to within about 0.130 from the k-points and how they are summed. K is too near its error, so which direction is easier isn't settled.", "In meV per magnetic atom, the energy along a less that along c is made of −0.0076 from spin–orbit coupling in second variation with smearing, +0.0007 from removing the smearing and −0.0007 from the dipolar fields between the atoms (without a sample's shape). Half the change in each element's spin–orbit energy is Ni −0.0004, Sn −0.0005, Te −0.0073. That splits what two elements cause together equally between them, and would add up to the first part if second order were exact.", "Orbital moments are means over a site's atoms, projected on orthogonalised (Löwdin) atomic orbitals, in second variation, and positive where parallel to the atom's spin.", "The dipolar part is summed over the spin density of the run without spin–orbit coupling. It leaves out each atom's field on itself, taking an atom to be all the points that lie nearest to it.", "In its projected form, r²SCAN sees the spin density only along the direction that is being tested, so a tilt of the spins away from that direction has no exchange field. Symmetry lets the spins cant when they lie along some of these directions. The projected form leaves out the energy of that canting, which can exceed the whole anisotropy, and reverse its sign.", "The finest k-mesh has 7,776 points. The directions' energies are summed on it by tetrahedra, which have no smearing but converge more slowly with the k-mesh. The density, the spin and orbital moments and the elements' shares have a Gaussian smearing of 0.1 eV. The PAW data and the cutoff, of 528 eV, are the defaults of the DFT code.", "The remaining notes are on the crystal's structure and ground state.", "The magnetic order is undecided, since the lowest states are too close to rank with confidence. Only some starts reach its moments, and DFT often gives such a metal moments that the real one lacks, so this one's may not be real."]}, "run_times": {"this_property": ["r²SCAN single point (8 atoms, 288 k-points, spin-polarised): 31 s on 4 vCPUs (Intel Xeon).", "NumPy and SciPy, dipolar sum over the spin density: 4 s on 4 vCPUs (Intel Xeon).", "r²SCAN single point with force-theorem magnetic anisotropy, continued from the converged state, 2 runs (8 atoms, 288 k-points, spin-polarised): 3.7 min (2,304-point k-mesh for the non-self-consistent bands) and 8.7 min (7,776-point k-mesh for the non-self-consistent bands) on 4 vCPUs (Intel Xeon).", "Together these used 52 vCPU-minutes."]}}